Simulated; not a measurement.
{"formula": "ScRh2P2", "space_group": "I4/mmm", "property": "optical response and colour of a metal", "method": {"name": "r²SCAN", "program": "dft", "known_error": "In our tests on 21 metals, its reflectance near 633 nm missed the measured one by 4 percentage points in the median, but by 19 to 28 in copper, TiN and AuAl₂, and in an earlier test by 38 in VN."}, "notes": ["The spectrum is that of independent particles, without local fields or spin–orbit coupling. The free electrons' damping isn't calculated, but taken as 0.1 eV. The transitions between bands are smeared by 0.1 eV, and their lifetimes, which would smooth peaks and dips, are left out.", "A reflectance is a flat surface's at normal incidence, and the colour is that of its mirror reflection in daylight. They and ε are means over polarisations. The film is free-standing and has that mean ε, and the sunlight is AM1.5G. The sphere is far smaller than the wavelength, and a value for a range is a mean over photon energy.", "The lowest plasmon is taken as the first energy at which ε₁ rises through zero with an ε₂ under 2, or under 5 if that zero is sharp. The strongest peak of energy loss can lie far higher."], "values": {"unscreened_plasma_energy_of_free_electrons_eV": 4.28, "least_unscreened_plasma_energy_over_polarisations_eV": 2.95, "polarisation_of_plasmon_and_onset": "along c", "lowest_plasmon_eV": 6.39, "interband_onset_eV": null, "reflectance_percent": {"450 nm": 45, "550 nm": 51, "633 nm": 53, "650 nm": 54}, "permittivity_at_633_nm": {"ε1": 0.22, "ε2": 18}, "interband_ε2": {"0.5 eV": 34, "0.75 eV": 30, "1 eV": 27, "1.25 eV": 32, "1.5 eV": 24, "2 eV": 17, "3 eV": 11, "5 eV": 8.2}, "colour_CIELAB": {"L*": 77, "a*": -1, "b*": 5, "C*": 5}, "sunlight_absorbed_by_an_opaque_piece_percent": 44, "daylight_through_a_10_nm_film_percent": 26, "width_of_hyperbolic_range_eV": 0.0, "absorption_of_a_small_sphere_in_water_um2_per_um3": {"400 to 700 nm": 18, "700 to 1350 nm": 4.5}, "mean_interband_ε2_from_800_to_2500_nm": 29}, "structure": {"cell": {"a": 3.905, "c": 9.582}, "sites": [["Sc", "2a", 0, 0, 0], ["Rh", "4d", 0, 0.5, 0.25], ["P", "4e", 0, 0, 0.3887]], "relaxed_in": "r²SCAN", "starting_structure": "a calculated one from the Alexandria database"}, "ground_state": {"method": "r²SCAN", "program": "dft", "energy_above_hull_meV_per_atom": 102, "magnetic_order": "none"}, "notes_on_the_results": {"notes": ["The free electrons' plasma energy is 4.28 eV (2.9 across c and 6.1 along c). The plasmon is given for light polarised along c, where the crystal conducts best. That polarisation's ε₁ first rises through zero at 2.29 eV, but with an ε₂ of 13 that is too damped to count as a plasmon. The lowest zero that is sharp, or has little loss, is the plasmon at 6.39 eV. By axis, the lowest plasmons are: none under 8 eV (a zero at 0.51 eV is too damped) across c and 6.39 eV (a zero at 2.29 eV is too damped) along c.", "Up to 8 eV, the mean ε₂ of the transitions between bands has local peaks of 33 at 1.2 eV, 12 at 4.3 eV and 8.9 at 7.1 eV. For light polarised along c, the ε₂ of the transitions between bands is already over 1 at 0.3 eV, the lowest energy that is looked at, so no onset is given. A clear window, in which it stays under 1 just above the plasmon, is looked for only where the plasmon lies under 5 eV.", "At 633 nm, by axis, ε is 2.2 + 21i across c and −3.8 + 12i along c.", "The absorption of a small sphere of it in water has no strong, clear peak between 0.5 and 5 eV, but rises to 49 μm² per μm³ by 5 eV. The sphere's plasmon needs ε₁ near −3.5 and a small ε₂.", "From 4.31 eV to 6.39 eV, ε₁ is negative for one polarisation and positive for another, and that is the widest of several such stretches. But to count as hyperbolic it has to be larger in size than ε₂ in both, and no such range is 0.05 eV wide. Within that stretch it comes nearest at 5.43 eV, where ε is 2.7 + 7.9i across c and −2.4 + 7.0i along c."]}, "run_times": {"this_property": ["r²SCAN single point with independent-particle optics (5 atoms, 864 k-points, 67 bands, k·p interpolation between the k-points): 40 s on 4 vCPUs (Intel Xeon)."]}}